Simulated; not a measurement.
{"compound": "C12H36ClN2SbSi4", "formula": "C12H36ClN2SbSi4", "g_per_mol": 478.0, "smiles": "C[Si](C)(C)[N]([Sb]([Cl])[N]([Si](C)(C)C)[Si](C)(C)C)[Si](C)(C)C", "crystal": "The start is a measured structure (at 173 K, Christian Hering et al., 2013, doi:10.1021/ic4010104; COD 4335415). As it's used here, it's in P2_1/c and is made of molecules, with 4 C12H36ClN2SbSi4 in a primitive cell.", "method": "Plane-wave PAW DFT in VASP 6.6.1, at 520 eV, without spin–orbit coupling. rev-vdW-DF2 relaxed the crystal, with its cell and in its starting symmetry unless a mode at Γ proved clearly unstable, and the free molecule. r²SCAN-D4, r²SCAN+rVV10 and, in all but the dearest crystals, PBE0-D4 are single points on those structures. The compound is taken to stay this crystal and to evaporate whole: melting, other crystal forms, the loss of a ligand and decomposition weren't calculated, so a value doesn't show that it can be sublimed. Each molecule is in a cube that keeps it over 9 Å from its images, with a dipole correction. The crystal's k-mesh is 2×2×1 for its energies, in a primitive cell of 8.7×11.6×23.6 Å, and repeats over at least 10.5 Å for its relaxation. PBE0's exact exchange is cut off at 7 Å in both phases. No larger or smaller molecule was tried in the vapour. Its vibrations weren't calculated, so it has no vapour pressure, and the crystal's stability is untested.", "known_errors": ["In a check against measurements, rev-vdW-DF2 met our marks for enthalpies and temperatures, but missed our mark for changes between like compounds. They're mostly halides, carbonyls, cyclopentadienyls and β-diketonates, with no amide or alkoxide. Some vibrations, single points and gases' shapes were redone after its first scores.", "On 69 measured crystals the enthalpy's mean error was 13% in rev-vdW-DF2, 13% in r²SCAN-D4, 19% in r²SCAN+rVV10 and 11% in PBE0-D4, with biases of +8%, +3%, +17% and +3%. Part of that is the measurements', as two of one compound differ by 13% on average, in the 39 that have several. In rev-vdW-DF2 the change between 92 like pairs was off by 14 kJ/mol (81% of its mean size), with the right sign in 40 of the 53 changes of 10 kJ/mol or more.", "On 29, the kelvins at which a measured pressure is reached were off by 8%, 12%, 8% and 12%, in that order of methods, and the pressures by a mean 1.0, 1.6, 1.0 and 1.7 powers of ten. For the 16 metal-organics, hypothetical packings included, log10 of the calculated pressure over the measured one averaged +1.2, +1.9, +0.1 and +2.4, and 9 M(acac)3's entropies of sublimation were 12 to 20% too high, which r²SCAN+rVV10's high enthalpies offset.", "Hypothetical packings were off by 24% in 25 enthalpies and 15% in 6 temperatures, in rev-vdW-DF2. The worst temperature, ZrBr4's, was off by -44%.", "A second DFT program, our DFT code, repeated 44 early crystals' static energies on the same structures. It differed by a mean 1.5% in r²SCAN+rVV10, but was always lower in rev-vdW-DF2: by 4 to 7% for compounds with carbon, and by up to 18% for halides.", "In small crystals, 680 eV (six tested) or finer grids (five) moved the static energies by 0.6% at most. Another 3 Å on the least vacuum and the mesh's least repeat (eleven) moved them by up to 0.3%, or 2% in SbI3. A larger cell for the vibrations moved six crystals' entropies by up to 1.6%, and their lowest optical modes by up to 7%, but in 39 whose first cell had forces of over 0.04 eV/Å it moved the entropy by up to 6%, and in 17 of those a low mode by 10 to 58%. ", "For a random 30 early molecules of over 35 atoms, a longer search of the gas's shapes, from another seed, gained at most 0.6 kJ/mol (0.3% of the static energy). "], "spin": {"net_unpaired_electrons": "0", "about": "No other spin of the crystal's own molecule was calculated."}, "sublimation": [{"change": "C12H36ClN2SbSi4, crystal → C12H36ClN2SbSi4, gas", "static_energy_kJ_per_mol": {"rev-vdW-DF2": 125.9, "r²SCAN-D4": 107.7, "r²SCAN+rVV10": 121.7, "PBE0-D4": 109.3, "range": "18.2 kJ/mol, 16% of their mean size"}, "enthalpy_at_298_K_kJ_per_mol_guessed_as_2RT_less": {"rev-vdW-DF2": 120.9, "r²SCAN-D4": 102.8, "r²SCAN+rVV10": 116.8, "PBE0-D4": 104.4, "range": "18.1 kJ/mol, 16% of their mean size"}}], "parts_of_the_first_static_energy_kJ_per_mol": {"parting_the_rigid_molecules_in_rev-vdW-DF2": 133.6, "their_relaxing_in_the_gas_in_rev-vdW-DF2": -7.7, "the_D4_term_of_r²SCAN-D4": 82.2, "the_D4_term_of_PBE0-D4": 132.3}, "in_rev-vdW-DF2": {"mean_bonds_Å": {"measured": {"Sb–Cl": 2.405, "Sb–N": 2.041, "Si–N": 1.76, "Si–C": 1.862}, "relaxed_crystal": {"Sb–Cl": 2.469, "Sb–N": 2.077, "Si–N": 1.77, "Si–C": 1.884}, "gas": {"Sb–Cl": 2.441, "Sb–N": 2.074, "Si–N": 1.771, "Si–C": 1.883}}, "crystal": {"density_g_per_cm3": 1.403, "short_contacts_between_molecules_Å": {"Sb···Cl": 3.71, "Sb···C": 3.74, "Sb···H": 3.18}, "space_group": "P2_1/c", "hall_symbol": "-P 2ybc", "cell_Å_and_degrees": [8.746, 23.649, 11.967, 90.0, 113.921, 90.0], "fractional_sites": "Sb 0.2452 0.9373 0.0386; Cl 0.0020 0.9331 0.0934; Si 0.5079 0.8241 0.1175; Si 0.3992 0.8766 0.3064; Si 0.9692 0.8500 0.8298; Si 0.1674 0.9381 0.7525; N 0.3799 0.8720 0.1536; N 0.1329 0.9002 0.8679; C 0.7387 0.8394 0.2049; C 0.4649 0.7495 0.1518; C 0.4752 0.8272 0.9525; C 0.6048 0.8484 0.4207; C 0.4019 0.9530 0.3537; C 0.2321 0.8350 0.3304; C 0.0050 0.7979 0.9566; C 0.9586 0.8073 0.6939; C 0.7611 0.8863 0.7873; C 0.9733 0.9757 0.6468; C 0.3344 0.9932 0.8264; C 0.2457 0.8940 0.6555; H 0.7633 0.8847 0.2251; H 0.8059 0.8269 0.1481; H 0.7955 0.8161 0.2919; H 0.4934 0.7431 0.2494; H 0.5430 0.7198 0.1265; H 0.3332 0.7377 0.0996; H 0.3486 0.8154 0.8878; H 0.5656 0.7971 0.9425; H 0.5046 0.8691 0.9260; H 0.6263 0.8031 0.4116; H 0.6026 0.8545 0.5115; H 0.7125 0.8722 0.4196; H 0.5278 0.9710 0.3783; H 0.3752 0.9550 0.4362; H 0.3115 0.9811 0.2854; H 0.1053 0.8507 0.2755; H 0.2531 0.8367 0.4277; H 0.2381 0.7902 0.3065; H 0.0998 0.7664 0.9600; H 0.0441 0.8170 0.0477; H 0.8872 0.7746 0.9368; H 0.9193 0.8321 0.6091; H 0.8656 0.7733 0.6778; H 0.0790 0.7869 0.7099; H 0.7608 0.9130 0.8627; H 0.6610 0.8545 0.7665; H 0.7298 0.9133 0.7058; H 0.8778 0.9466 0.5850; H 0.0061 0.0059 0.5898; H 0.9178 0.0000 0.6992; H 0.4551 0.9744 0.8873; H 0.2999 0.0260 0.8776; H 0.3563 0.0149 0.7526; H 0.3612 0.8708 0.7091; H 0.2738 0.9234 0.5944; H 0.1525 0.8636 0.5970"}, "gas": {"C12H36ClN2SbSi4": {"search": "The learned potential OrbMol-v2 relaxed 40 shaken starts, with any groups turned, and no other isomer tried. DFT relaxed the shape that it has in the crystal's start, and the potential's lowest. They ended within 0.3 kJ/mol.", "dipole_D": 2.36, "structure_Å": "Sb 0.605 -0.783 -0.443; Cl -0.280 -0.396 -2.684; Si 1.221 1.834 1.591; Si 2.113 1.969 -1.340; Si -2.660 -0.036 0.053; Si -1.406 -2.507 1.396; N 1.202 1.170 -0.043; N -1.234 -1.007 0.474; C 2.937 1.727 2.371; C 0.646 3.629 1.597; C 0.120 0.874 2.773; C 3.481 3.095 -0.690; C 3.039 0.708 -2.394; C 0.973 3.026 -2.394; C -2.200 1.736 -0.356; C -3.843 0.041 1.521; C -3.619 -0.770 -1.389; C -2.748 -3.606 0.666; C 0.201 -3.500 1.364; C -1.805 -2.230 3.215; H 3.345 0.707 2.272; H 2.862 1.950 3.448; H 3.667 2.424 1.938; H 1.228 4.271 0.920; H 0.749 4.042 2.615; H -0.412 3.715 1.306; H -0.936 0.834 2.476; H 0.186 1.370 3.757; H 0.468 -0.162 2.911; H 3.154 3.879 0.007; H 3.913 3.602 -1.570; H 4.291 2.523 -0.213; H 3.713 0.095 -1.773; H 3.673 1.261 -3.109; H 2.395 0.039 -2.981; H 0.211 2.419 -2.904; H 1.552 3.566 -3.162; H 0.454 3.777 -1.775; H -1.835 2.273 0.532; H -1.441 1.820 -1.144; H -3.111 2.252 -0.706; H -4.285 -0.933 1.779; H -4.675 0.713 1.248; H -3.369 0.453 2.426; H -3.012 -0.796 -2.305; H -4.509 -0.147 -1.585; H -3.968 -1.792 -1.180; H -3.752 -3.163 0.753; H -2.767 -4.569 1.202; H -2.563 -3.814 -0.400; H 1.060 -2.968 1.805; H 0.493 -3.843 0.359; H 0.034 -4.400 1.980; H -1.012 -1.672 3.734; H -1.896 -3.215 3.704; H -2.751 -1.694 3.372"}}}, "run_times": ["r²SCAN single point on a molecule, to choose its spin, in VASP (56 atoms): 57 s on 16 vCPUs (Intel Xeon).", "rev-vdW-DF2 relaxation of a crystal and its cell in VASP (224 atoms): 1,534 s on 32 vCPUs (Intel Xeon).", "single points on a crystal, up to r²SCAN+rVV10, in VASP (224 atoms): 970 s on 32 vCPUs (AMD EPYC).", "single points on a crystal, up to PBE0, in VASP (224 atoms): 5,266 s on 32 vCPUs (Intel Xeon).", "rev-vdW-DF2 single point on a molecule in its crystal's shape, in VASP (56 atoms): 169 s on 16 vCPUs (Intel Xeon).", "a search of a molecule's shapes, with the learned potential OrbMol-v2 (56 atoms): 175 s on 8 vCPUs (AMD EPYC).", "rev-vdW-DF2 relaxation of a molecule in VASP, 2 runs (56 atoms): 843 to 1,043 s each on 16 vCPUs (AMD EPYC, Intel Xeon).", "single points on a molecule, up to r²SCAN+rVV10, in VASP (56 atoms): 778 s on 16 vCPUs (Intel Xeon).", "single points on a molecule, up to PBE0, in VASP (56 atoms): 1,017 s on 16 vCPUs (AMD EPYC)."]}